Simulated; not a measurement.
{"formula": "C8H16Ag2N8Pt", "space_group": "P-1", "property": "band gap", "method": {"name": "HSE06, without phonons or spin–orbit coupling, but for the values that name the coupling", "program": "dft", "known_error": ""}, "notes": ["The change that spin–orbit coupling makes to the gap is from HSE06 made self-consistent with it.", "Coordinates of k are in the reciprocal axes of the conventional cell."], "values": {"band_gap_eV": 3.5, "gap_type": "indirect", "valence_top_at": "zone-boundary point k = (0, 0.5, 0)", "conduction_bottom_at": "zone-boundary point k = (0, 0, 0.5)", "least_direct_gap_eV": 3.54, "least_direct_gap_at": "Γ", "band_gap_with_spin_orbit_eV": 3.38, "least_direct_gap_with_spin_orbit_eV": 3.42}, "structure": {"cell": {"a": 6.264, "b": 6.914, "c": 8.803, "alpha": 88.63, "beta": 78.92, "gamma": 73.83}, "sites": [["Ag", "1a", 0, 0, 0], ["Ag", "1g", 0, 0.5, 0.5], ["Pt", "1d", 0.5, 0, 0], ["C", "2i", 0.093, 0.7192, 0.0879], ["C", "2i", 0.1599, 0.6632, 0.6053], ["C", "2i", 0.345, 0.9906, 0.3304], ["C", "2i", 0.4549, 0.1937, 0.7051], ["N", "2i", 0.1609, 0.561, 0.1375], ["N", "2i", 0.2503, 0.7506, 0.6709], ["N", "2i", 0.3864, 0.1414, 0.2142], ["N", "2i", 0.4274, 0.2543, 0.8705], ["H", "2i", 0.1883, 0.9564, 0.3203], ["H", "2i", 0.2471, 0.2619, 0.2166], ["H", "2i", 0.2687, 0.3468, 0.9095], ["H", "2i", 0.2996, 0.1583, 0.6924], ["H", "2i", 0.3242, 0.0503, 0.4476], ["H", "2i", 0.4616, 0.6648, 0.1204], ["H", "2i", 0.4775, 0.3169, 0.6301], ["H", "2i", 0.5118, 0.1969, 0.2411]], "relaxed_in": "r²SCAN+rVV10", "starting_structure": "a measured one from the Crystallography Open Database"}, "ground_state": {"method": "r²SCAN+rVV10", "program": "dft", "energy_above_hull_meV_per_atom": 204, "band_gap_eV": 2.62, "band_gap_with_spin_orbit_eV": 2.52, "magnetic_order": "none"}, "run_times": {"this_property": ["HSE06 single point with band energies, 2 runs (35 atoms): 17 s (32 k-points, bands at 3 k-points) and 25 s (12 k-points, bands at 1 k-point) on 16 vCPUs.", "HSE06+SOC single point with band energies (35 atoms, 12 k-points, bands at 1 k-point): 2.0 min on 16 vCPUs (Intel Xeon).", "Together these used 43 vCPU-minutes."]}}